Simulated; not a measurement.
{"formula": "Lu2O2Se", "space_group": "P-3m1", "property": "relaxed structure and formation energy", "method": {"name": "r²SCAN", "program": "dft", "known_error": "On oxides and halides in our tests, it missed measured formation enthalpies by 0.07 eV per atom and volumes by 1% on average. Its competing phases and elements may have used any of our builds. Put on one zero, their energies agreed within 0.13 meV per atom in nine of ten, but about one magnetic run in fifty ended in another state."}, "notes": ["A learned potential took the relaxation's first steps, and DFT finished it. No distortion of lower symmetry was looked for, except any that an order of spins or orbitals brings, so the crystal may be unstable against one.", "The hull is built from a list of measured and predicted phases of these elements, in the same method. Most of those were relaxed by a learned potential and then loosely by DFT, which in a few left the potential's cell as it was.", "The formation energy is relative to hcp Lu (ferromagnetic in r²SCAN, unlike the real metal; the moments lower that metal by about 25 meV per Lu atom), O₂ molecules and trigonal Se.", "The relaxed crystal is itself among the listed phases, one from the Materials Project.", "The gap in r²SCAN is typically 20 to 30% too narrow, by our tests."], "values": {"formation_energy_eV_per_atom": -3.35, "energy_above_hull_meV_per_atom": 0, "cohesive_energy_eV_per_atom": 6.72, "band_gap_eV": 2.51, "gap_is_direct": false, "least_direct_gap_eV": 2.6, "density_g_per_cm3": 9.45, "volume_Å3_per_atom": 16.2, "magnetic_order": "none", "dimensions_of_bonding": 3, "is_polar": false, "nearest_neighbours_Å": {"Lu–O": 2.23, "Lu–Se": 2.91}, "neighbours": {"Lu": "4 O at 2.23 Å and 3 Se at 2.91 Å", "O": "4 Lu at 2.23 Å", "Se": "6 Lu at 2.91 Å"}, "shortest_distances_of_other_pairs_Å": {"Lu–Lu": 3.53}, "lowest_mixture_of_other_formulas": [{"formula": "Lu2O3", "space_group": "Ia-3", "share_of_atoms": 0.5, "formation_energy_eV_per_atom": -3.86, "structure_is_from": "the Materials Project"}, {"formula": "Lu2OSe2", "space_group": "Pnma", "share_of_atoms": 0.5, "formation_energy_eV_per_atom": -2.691, "structure_is_by_analogy": true}], "energy_above_that_mixture_meV_per_atom": -75}, "structure": {"cell": {"a": 3.742, "c": 6.68}, "sites": [["Lu", "2d", "1/3", "2/3", 0.2915], ["O", "2d", "1/3", "2/3", 0.6257], ["Se", "1a", 0, 0, 0]], "relaxed_in": "r²SCAN", "before_relaxation": {"source": "a calculated one from the Materials Project", "space_group": "P-3m1", "cell": {"a": 3.716, "c": 6.647}, "sites": [["Lu", "2d", "1/3", "2/3", 0.2932], ["O", "2d", "1/3", "2/3", 0.6251], ["Se", "1a", 0, 0, 0]]}}, "notes_on_the_results": {"notes": ["Through its 4 O and 3 Se, Lu shares edges with 12 Lu, and corners with 3 Lu.", "Another structure of this formula, one from our own calculations in space group P6_3/mmc, lies 4 meV per atom below the crystal, which counts as a tie, and has nearly the same volume.", "No moments survive from a start with parallel spins.", "The band gap is indirect, from A to Γ. The least direct gap lies at Γ."]}, "run_times": {"relaxation_and_ground_state": ["The learned potential PET-MAD, first guess at the structure, which DFT may not use (5 atoms): 11 s on 4 vCPUs (Intel Xeon).", "r²SCAN single point, 2 runs (5 atoms): 4 s (576 k-points) and 7 s (144 k-points, spin-polarised) on 4 vCPUs.", "r²SCAN relaxation (5 atoms, 144 k-points, 6 steps): 4 s on 4 vCPUs (AMD EPYC 9R45).", "r²SCAN single point with band energies, 2 runs (5 atoms, 144 k-points): 4 s (bands at 8 k-points) and 5 s (bands at 110 k-points) on 4 vCPUs.", "Together these used 2.3 vCPU-minutes."]}}